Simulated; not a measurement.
{"formula": "KZnVCl6", "space_group": "C2/c", "property": "refractive index and optical absorption", "method": {"name": "r²SCAN+U+rVV10 by independent particles, moved to HSE06's gap, without excitons, local fields, phonons or spin–orbit coupling", "program": "dft", "known_error": "We have no test on magnets, and in our tests on 54 other crystals with direct gaps over 1.2 eV, it missed the refractive index measured below the gap by 3% on average."}, "notes": ["In a magnet one shift for all transitions is crude, and those within an ion's own shell, which colour many such crystals, are missing.", "The onsets share the error of HSE06's gap. In our tests on 44 magnetic insulators of 3d metals, HSE06 missed the measured gap, mostly an edge of absorption, by 0.7 eV on average, and was usually too wide.", "The remaining notes are on the crystal's structure and ground state.", "In our tests on five chlorides and bromides, the gap in r²SCAN with a U was up to 1.5 eV too narrow.", "r²SCAN+U+rVV10 can choose the wrong magnetic order, or give one to a crystal that really has none.", "With a U, an order of the d orbitals can distort a crystal far more than it really does."], "caution": "Some of these results are doubtful; see the notes after them.", "values": {"refractive_index_at_long_wavelengths": 1.76, "electronic_permittivity": 3.08, "refractive_index_at_589_nm": 1.79, "refractive_index_at_589_nm_by_polarisation": {"at 20° from c": 1.76, "at 21° from a": 1.8, "at 5° from b": 1.81}, "birefringence_at_long_wavelengths": 0.037, "birefringence_at_589_nm": 0.045, "abbe_number": 28, "onset_of_direct_absorption_at_1_per_μm_eV": 3.12, "onset_above_band_gap_eV": 0.1, "onset_of_direct_absorption_at_10_per_μm_eV": 5.46, "direct_absorption_at_589_nm_per_μm": 0, "efficiency_of_an_ideal_solar_cell_0.5_μm_thick_by_direct_absorption_percent": 1.1}, "structure": {"cell": {"a": 6.306, "b": 10.852, "c": 13.528, "beta": 90.72}, "sites": [["K", "4a", 0, 0, 0], ["Zn", "4e", 0, 0.3319, 0.25], ["V", "4e", 0, 0.6678, 0.25], ["Cl", "8f", 0.1239, 0.4977, 0.8534], ["Cl", "8f", 0.1801, 0.1886, 0.8527], ["Cl", "8f", 0.1898, 0.1818, 0.3512]], "relaxed_in": "r²SCAN+U+rVV10 (U = 1 eV on V)", "starting_structure": "a calculated one from the Alexandria database"}, "ground_state": {"method": "r²SCAN+U+rVV10", "program": "dft", "energy_above_hull_meV_per_atom": 17, "magnetic_order": "antiferromagnetic"}, "notes_on_the_results": {"notes": ["Every transition is moved up by 1.43 eV, which makes the least direct gap 3.02 eV, as in HSE06. That is also its band gap.", "The transition across r²SCAN+U+rVV10's least direct gap is forbidden or nearly so: its Kane energy 2|p|²/m is under 0.01 eV. No transition at that point up to 3.0 eV higher has a mean Kane energy of 1 eV.", "Some polarisation reaches 1 per μm at 3.09 eV, but from 3.34 to 3.86 eV none does, and only at 4.20 eV do they all. The first polarisation lies at 25° from b and the last along c, 87° apart. In between, the strongest absorption falls back to 0.00 per μm, at 3.50 eV.", "Up to 10 eV, the mean ε₂, smoothed by 0.1 eV, has peaks of 0.68 at 4.6 eV, 2.9 at 7.0 eV and 2.5 at 8.6 eV.", "Sunlight (AM1.5G) offers 1.7 mA/cm² above the band gap of 3.02 eV, of which a film 500 nm thick on a mirror, with no reflection at its front, absorbs 0.5. With only the radiative loss of a perfect absorber with that gap, a film's efficiency would be 1.1%.", "A weaker band lies below the main absorption, and the onset at 1 per μm may be either's.", "The remaining notes are on the crystal's structure and ground state.", "The crystal's relaxation began in space group P-31c with 18 atoms in the primitive cell, and didn't keep that symmetry."]}, "run_times": {"this_property": ["HSE06 single point with band energies (36 atoms, 6 k-points, bands at 8 k-points, spin-polarised): 3.2 min on 32 vCPUs (Intel Xeon).", "r²SCAN+U+rVV10 single point with independent-particle optics (36 atoms, 54 k-points, 339 bands, k·p interpolation between the k-points, spin-polarised): 6.2 min on 16 vCPUs (Intel Xeon).", "r²SCAN+U+rVV10 single point with independent-particle optics (36 atoms, 54 k-points, 1 k-point for the optics, 83 empty bands, spin-polarised): 3.0 min on 16 vCPUs (Intel Xeon).", "Together these used 4.2 vCPU-hours."]}}